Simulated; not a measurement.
{"formula": "SrCa3Pd", "space_group": "Amm2", "property": "relaxed structure and formation energy", "method": {"name": "r²SCAN", "program": "dft", "known_error": "On alloys and other crystals with few anions or none in our tests, it missed measured formation enthalpies by 0.05 eV per atom and volumes by 1.5% on average. Its competing phases and elements may have used any of our builds. Put on one zero, their energies agreed within 0.13 meV per atom in nine of ten, but about one magnetic run in fifty ended in another state."}, "notes": ["A learned potential took the relaxation's first steps, and DFT finished it. No distortion of lower symmetry was looked for, except any that an order of spins or orbitals brings, so the crystal may be unstable against one.", "The hull is built from a list of measured and predicted phases of these elements, in the same method. Most of those were relaxed by a learned potential and then loosely by DFT, which in a few left the potential's cell as it was.", "In our tests the cohesive energies of 22 transition metals missed by 0.4 eV per atom on average, and a compound carries its elements' errors in proportion.", "The states at the Fermi level are averaged over about 0.1 eV.", "A label such as Sr1 counts that element's sites, in the structure's order.", "The formation energy is relative to fcc Sr (ferromagnetic in r²SCAN, unlike the real metal; the moments lower that metal by about 8 meV per Sr atom), fcc Ca and fcc Pd (ferromagnetic in r²SCAN, unlike the real metal; the moments lower that metal by about 10 meV per Pd atom).", "Our list of phases has no other structure of this formula, so none was compared."], "structure": {"cell": {"a": 8.069, "b": 3.965, "c": 23.211}, "sites": [["Sr", "2a", 0, 0, 0], ["Sr", "2a", 0, 0, 0.2544], ["Ca", "2b", 0.5, 0, 0.0159], ["Ca", "2b", 0.5, 0, 0.7567], ["Ca", "4c", 0.2527, 0, 0.6254], ["Ca", "4c", 0.2587, 0, 0.3873], ["Pd", "2a", 0, 0, 0.8627], ["Pd", "2b", 0.5, 0, 0.1553]], "relaxed_in": "r²SCAN", "before_relaxation": {"source": "a calculated one from the Alexandria database", "space_group": "Amm2", "cell": {"a": 7.964, "b": 3.996, "c": 23.049}, "sites": [["Sr", "2a", 0, 0, 0], ["Sr", "2a", 0, 0, 0.2516], ["Ca", "2b", 0.5, 0, 0.0154], ["Ca", "2b", 0.5, 0, 0.7588], ["Ca", "4c", 0.251, 0, 0.6242], ["Ca", "4c", 0.26, 0, 0.3879], ["Pd", "2a", 0, 0, 0.8603], ["Pd", "2b", 0.5, 0, 0.1573]]}}, "values": {"formation_energy_eV_per_atom": -0.296, "energy_above_hull_meV_per_atom": 45, "cohesive_energy_eV_per_atom": 2.73, "band_gap_eV": 0.0, "states_at_fermi_level_per_eV_per_atom": 0.71, "unenhanced_sommerfeld_coefficient_mJ_per_K2_per_mol_of_atoms": 1.68, "density_g_per_cm3": 2.81, "volume_Å3_per_atom": 37.13, "magnetic_order": "none", "dimensions_of_bonding": 3, "is_polar": true, "nearest_neighbours_Å": {"Ca–Pd": 2.9, "Sr–Pd": 3.19}, "neighbours": {"Sr1": "1 Pd at 3.19 Å, 10 Ca (4 at 3.89, 2 at 4.05 and 4 at 4.07 Å) and 2 Sr at 3.96 Å", "Sr2": "2 Pd at 3.20 Å (77° apart), 6 Ca (2 at 3.72 and 4 at 4.13 Å) and 2 Sr at 3.96 Å", "Ca1": "1 Pd at 3.23 Å, 10 Ca (4 at 3.79, 2 at 3.96 and 4 at 4.08 Å) and 2 Sr at 4.05 Å", "Ca2": "2 Pd at 3.08 Å (80° apart) and 4 Ca (2 at 3.64 and 2 at 3.96 Å)", "Ca3": "2 Pd at 2.90 Å (86° apart), 7 Ca at 3.64 to 4.08 Å and 4 Sr (2 at 4.07 and 2 at 4.13 Å)", "Ca4": "2 Pd at 2.93 Å (85° apart), 3 Sr (1 at 3.72 and 2 at 3.89 Å) and 8 Ca at 3.89 to 4.17 Å", "Pd1": "4 Ca at 2.93 Å and 3 Sr (1 at 3.19 and 2 at 3.20 Å)", "Pd2": "7 Ca (4 at 2.90, 2 at 3.08 and 1 at 3.23 Å)"}, "shortest_distances_of_other_pairs_Å": {"Pd–Pd": 3.96}, "lowest_mixture_of_other_formulas": [{"formula": "Ca5Pd2", "space_group": "C2/c", "share_of_atoms": 0.7, "formation_energy_eV_per_atom": -0.484, "structure_is_from": "the Materials Project"}, {"formula": "Sr2Ca", "space_group": "P-3m1", "share_of_atoms": 0.3, "formation_energy_eV_per_atom": -0.01, "structure_is_from": "our own calculations"}], "energy_above_that_mixture_meV_per_atom": 45}, "notes_on_the_results": {"notes": ["No moments survive from a start with parallel spins."]}, "run_times": {"relaxation_and_ground_state": ["The learned potential PET-MAD, first guess at the structure, which DFT may not use (10 atoms): 15 s on 4 vCPUs (AMD EPYC).", "r²SCAN single point, 2 runs (10 atoms): 33 s (135 k-points, light settings) and 2.1 min (36 k-points, spin-polarised) on 4 vCPUs (Intel Xeon).", "r²SCAN single point (10 atoms, 135 k-points, spin-polarised, light settings): 78 s on 16 vCPUs (Intel Xeon).", "r²SCAN relaxation, 2 runs (10 atoms): 35 s (270 k-points, 3 steps) and 38 s (135 k-points, 5 steps) on 16 vCPUs (Intel Xeon).", "r²SCAN single point with band energies (10 atoms, 120 k-points, bands at 133 k-points): 25 s on 16 vCPUs (Intel Xeon).", "Together these used 58 vCPU-minutes."]}}